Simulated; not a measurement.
{"formula": "InBr3", "space_group": "C2/m", "property": "relaxed structure and ground state", "method": {"name": "PBEsol", "program": "dft", "in_general": "The crystal is relaxed with density functional theory in a plane-wave PAW code, using PBEsol, a GGA functional, with spin. DFT starts from a learned potential's guess (PET-MAD or PET-OMat) where that lies near the starting structure, and from the starting structure too where the guess goes far. A few collinear magnetic orders are tried wherever a moment survives, and the relaxation keeps the starting symmetry unless such an order lowers it. All this is at 0 K, for perfectly ordered crystals, without zero-point energy, spin–orbit coupling, a Hubbard U or long-range dispersion forces."}, "values": {"volume_Å3_per_atom": 32.65, "density_g_per_cm3": 4.51, "formation_energy_eV_per_atom": -0.828, "band_gap_eV": 2.59, "least_direct_gap_eV": 2.74, "magnetic_order": "none"}, "structure": {"cell": {"a": 6.767, "b": 11.716, "c": 6.926, "beta": 107.95}, "sites": [["In", "4g", 0, 0.1667, 0], ["Br", "4i", 0.2212, 0, 0.2364], ["Br", "8j", 0.2496, 0.1761, 0.7647]], "relaxed_in": "PBEsol", "starting_structure": "a measured one from the Crystallography Open Database", "before_relaxation": {"space_group": "C2/m", "cell": {"a": 6.646, "b": 11.641, "c": 6.633, "beta": 108.99}, "sites": [["In", "4g", 0, 0.1666, 0], ["Br", "4i", 0.2309, 0, 0.2462], ["Br", "8j", 0.2466, 0.1746, 0.7579]]}}, "measured": ["Measured at an unlisted temperature: a = 6.646 Å, b = 11.641 Å, c = 6.633 Å and β = 108.99° (Staffel and Meyer, Zeitschrift für anorganische und allgemeine Chemie 563, 27, 1988; COD 1539511). The relaxed volume is 7.7% larger. In the measured cell, the relaxed fractional coordinates put every atom within 0.08 Å of its measured place."], "notes_on_the_results": {"notes": ["Relaxed InBr₃: space group C2/m, 8 atoms in the primitive cell, 32.65 Å³ per atom, 4.51 g/cm³", "Neighbours: In has 6 Br at 2.69 Å [InBr₆ octahedron, angles 87 to 94°]. Br1 has 2 In at 2.69 Å (93° apart). Br2 has 2 In at 2.69 Å (93° apart). The shortest In–In distance is 3.91 Å.", "The strongest bonds, judged by their lengths, form layers, and the shortest contact between those is Br–Br at 4.06 Å.", "Formation energy: −0.828 eV per atom, from tetragonal In (space group I4/mmm) and solid Br₂ (space group Cmce).", "Magnetism: no moments survive from a start with parallel spins.", "Band gap (PBEsol): 2.59 eV, indirect, from the zone-boundary point k = (0, 1, 0) to Γ. The least direct gap is 2.74 eV, at Γ. Here k is in the reciprocal axes of the conventional cell."]}, "run_times": {"this_calculation": ["PBEsol single point (8 atoms, 32 k-points, spin-polarised): 11 s on 4 vCPUs (AMD EPYC).", "PBEsol relaxation (8 atoms, 32 k-points, 7 steps): 17 s on 4 vCPUs (AMD EPYC).", "PBEsol relaxation (8 atoms, 160 k-points, 2 steps): 4 s on 16 vCPUs (AMD EPYC).", "PBEsol single point with band energies, 2 runs (8 atoms, 32 k-points): 5 s (bands at 10 k-points) and 16 s (bands at 68 k-points) on 4 vCPUs (AMD EPYC).", "Together these used 4.3 vCPU-minutes."]}}